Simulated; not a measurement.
{"material": "amorphous SiO₂/largely crystalline HfO₂ with an oxide layer of 50% Dy and 50% Po", "family": "dipole layers between amorphous silica and largely crystalline hafnia", "design": {"dopant": "Dy", "codopant": "Po", "share": 50}, "added_cations_1e14_per_cm2": {"Dy": 3.63, "Po": 3.63}, "method": "Learned potentials made this structure. NEP89 quenched the two films, and PET-MAD relaxed them, and then, with every mass set to 25 u, melted the middle of the stack at 5000 K, held it at 3200 K for 4.5 ps, cooled it to 1400 K in 9 ps and then to 100 K, and relaxed it. r²SCAN in our DFT code at 500 eV (PAW, Γ point, dipole correction) then relaxed it for up to 12 steps, towards 0.12 eV/Å. Atoms tagged 0 stayed where the potentials put them, and those tagged 2 moved as one body. The undoped stacks' and crystalline oxides' values were calculated beforehand in our DFT code, with the same PAW files. A threshold shift is the vacuum step of a blank, which is the same stack with a layer of HfO₂, less this stack's. The learned potential is poor for open 4f shells, so it melted Y in place of Dy, and only the DFT relaxation tells the two apart. There Dy is trivalent, with its 4f electrons held in the core, so their levels are left out of the gap.", "check_against_measurements": "This method missed its check: for six elements, differences between mean shifts were 0.32 V off, where 0.25 was allowed and predicting no change gives 0.44. That supports a large change's direction, and not its size. The other quantities are unchecked. Measured with Dy alone, in other stacks: about −0.25 V from a 1 nm cap, of which an unknown share reached the interface (Van Elshocht et al., Journal of Vacuum Science and Technology B 27, 209, 2009). No measured shift was compared for Po.", "limits": "There is no silicon channel, gate metal or fixed charge, and the layer was put at the interface by hand. The potentials have no explicit long-range electrostatics. PET-MAD's energies favour large dipoles more than r²SCAN's do, so it probably exaggerates differences between layers. The slab's free faces can set its gap. The melt's height is fixed by an assumed volume for each oxide, which the added thickness mostly repeats.", "note": "This is one small glass. Its step scatters from glass to glass by 0.6 to 1.2 V, depending on the layer, so only the mean of many is a prediction. A state's shares are as our DFT code divides it among the atoms, and another division would give other shares.", "caution": "Some of these results are doubtful; see the notes after them.", "zero_of_the_shifts": "The blank only adds HfO₂ to HfO₂, which should shift nothing, yet its vacuum step lies 0.26 ± 0.05 V from that of the stack with no layer, for an unknown cause. So the zero of these shifts is unsure by about that much, and those from the blank were mostly more negative than the measured ones.", "threshold_shift_of_all_cells_V": {"mean": -0.681, "standard_error": 0.073, "cells": 126, "mean_from_the_stack_with_no_layer": -0.402}, "r2SCAN": {"vacuum_step_hafnia_less_silica_eV": -0.156, "slab_gap_eV": 2.8, "highest_filled_state_shares": {"O": 0.96, "Si": 0.0, "Hf": 0.04, "Dy": 0.0, "Po": 0.0}, "lowest_empty_state_shares": {"O": 0.45, "Si": 0.01, "Hf": 0.04, "Dy": 0.01, "Po": 0.5}, "threshold_shift_V": -1.546, "largest_force_left_eV_per_angstrom": 0.037, "dopants": {"Dy": {"effective_coordination_number": 6.15, "oxygen_bond_angstrom": 2.282, "share_of_its_oxygens_on_Si": 0.17, "share_of_its_oxygens_on_Hf": 0.78}, "Po": {"effective_coordination_number": 3.47, "oxygen_bond_angstrom": 2.046, "share_of_its_oxygens_on_Si": 0.36, "share_of_its_oxygens_on_Hf": 0.5}}, "Si_O_Si_bridges": 43, "oxygens_on_one_Si": 10, "O_O_bonds": 0}, "structure_from_the_learned_potentials": {"cell_angstrom": [10.5, 10.5, 29.0], "elements": "O O O O O Si Si Si Si O Si Si O O O O O O O O Si Si O O Si Si O O O O Si O O Si Si O O Si O O Si Si Si Si O Si O O O O O O Si Si O O O Si O O O O O Si O O O O O Si O O Hf O Hf Hf Hf Hf O O O O O O O O O O O Hf O O O O O O O O O O O O O O Hf Hf Hf O O O O O Hf Hf Hf O O O O O Hf Hf Hf Hf Hf Hf O Hf O Hf Hf O O O O O Hf Hf O O Hf O O O Dy Dy O Po O O O O O O O O O O Dy Po Po Dy O O O Po", "tags": "0110100111100100111001010110001111000011111110111000011100000000001110012211112111212112212221211212122112122121212112121221222211221111212221121111111111111111111111", "positions_angstrom": [[1.5, 6.109, 8.424], [10.154, 1.97, 11.328], [1.197, 4.551, 13.821], [9.453, 1.032, 5.097], [10.369, 4.073, 16.056], [4.208, 8.184, 6.102], [9.647, 2.476, 5.892], [0.252, 3.458, 14.616], [6.275, 4.27, 15.346], [8.668, 8.851, 11.362], [8.761, 4.35, 9.03], [3.072, 6.487, 8.29], [7.533, 4.379, 7.793], [1.501, 3.693, 11.182], [8.498, 3.562, 5.478], [2.8, 2.696, 7.416], [1.851, 1.668, 9.557], [10.194, 3.496, 9.221], [2.331, 7.67, 15.182], [9.347, 2.106, 7.455], [7.524, 4.675, 6.206], [9.113, 2.022, 12.603], [7.769, 8.031, 7.535], [9.299, 6.293, 14.711], [6.704, 9.218, 7.565], [0.063, 6.833, 8.759], [2.708, 0.062, 13.074], [3.265, 4.152, 5.331], [8.193, 6.123, 5.822], [9.105, 8.671, 5.295], [2.054, 4.494, 12.465], [6.642, 1.546, 9.757], [9.345, 0.151, 9.54], [6.852, 2.75, 10.826], [9.963, 10.041, 5.608], [0.976, 9.902, 5.089], [5.645, 8.907, 6.38], [2.952, 1.328, 8.28], [4.938, 0.141, 11.137], [2.247, 5.999, 11.917], [3.594, 6.708, 11.369], [9.921, 9.424, 10.509], [0.658, 2.677, 10.262], [4.963, 4.361, 12.485], [9.372, 5.842, 9.279], [2.338, 2.895, 5.859], [7.57, 2.172, 12.141], [3.678, 6.677, 9.764], [7.808, 8.602, 14.287], [3.351, 7.867, 7.455], [0.69, 3.065, 5.727], [9.98, 10.101, 7.23], [4.397, 5.188, 5.97], [5.574, 0.31, 9.67], [6.022, 9.362, 9.053], [4.874, 5.906, 11.973], [5.934, 4.643, 5.766], [2.359, 10.478, 5.704], [3.961, 5.355, 7.538], [3.424, 9.337, 5.282], [2.252, 0.192, 7.336], [2.692, 1.472, 5.109], [4.458, 0.77, 8.544], [8.807, 7.499, 6.428], [10.143, 7.243, 7.292], [4.354, 6.725, 5.355], [0.129, 8.152, 9.695], [9.559, 3.271, 13.521], [7.828, 3.902, 10.256], [9.003, 0.622, 8.012], [7.481, 0.161, 7.582], [0.603, 9.96, 11.485], [3.991, 4.975, 23.483], [5.141, 3.224, 23.907], [8.025, 8.453, 19.816], [5.653, 3.255, 18.494], [0.423, 6.584, 18.688], [3.79, 8.961, 15.399], [10.391, 3.234, 23.911], [9.368, 6.856, 19.899], [1.65, 6.712, 20.338], [1.565, 3.088, 20.225], [2.699, 3.231, 23.858], [9.347, 3.197, 20.099], [5.462, 4.975, 22.094], [6.887, 10.216, 20.25], [6.832, 6.64, 20.231], [5.46, 8.477, 22.091], [10.388, 10.232, 23.906], [0.373, 7.658, 15.388], [7.946, 10.231, 23.857], [7.988, 8.481, 21.9], [5.462, 1.478, 22.088], [9.302, 9.968, 19.403], [2.696, 10.228, 23.854], [1.796, 1.785, 17.937], [1.648, 4.96, 18.378], [2.74, 1.483, 21.899], [1.589, 10.366, 20.159], [2.738, 8.482, 21.894], [1.503, 8.318, 18.283], [5.138, 10.227, 23.904], [5.136, 6.725, 23.906], [4.301, 1.653, 17.914], [8.648, 5.242, 16.405], [1.326, 10.233, 22.381], [3.0, 1.453, 19.753], [7.989, 4.979, 21.902], [10.387, 6.73, 23.907], [4.061, 6.935, 19.609], [7.944, 6.734, 23.857], [6.936, 1.608, 18.311], [6.58, 3.227, 22.382], [8.317, 1.367, 19.7], [1.33, 3.234, 22.383], [4.144, 3.148, 19.986], [6.005, 0.047, 15.789], [7.991, 1.483, 21.9], [4.065, 10.15, 19.549], [7.948, 3.231, 23.858], [3.146, 5.042, 19.744], [3.989, 8.476, 23.48], [9.239, 8.48, 23.485], [8.168, 4.971, 19.843], [6.576, 6.727, 22.382], [9.242, 4.98, 23.486], [2.695, 6.732, 23.85], [3.994, 1.477, 23.482], [9.598, 4.908, 18.296], [0.275, 3.258, 18.638], [6.577, 10.228, 22.381], [0.211, 8.482, 22.095], [4.418, 4.857, 18.196], [6.795, 3.362, 20.25], [5.259, 3.336, 16.204], [6.484, 5.821, 15.866], [9.243, 1.482, 23.486], [2.87, 8.53, 19.781], [0.212, 1.486, 22.095], [2.74, 4.977, 21.897], [1.325, 6.731, 22.378], [9.888, 7.05, 17.018], [10.454, 8.212, 13.456], [0.21, 4.981, 22.093], [0.636, 0.003, 13.877], [0.418, 10.314, 17.977], [5.106, 8.835, 13.932], [3.116, 2.196, 16.27], [5.915, 4.25, 13.753], [7.771, 3.691, 15.542], [9.143, 0.663, 13.444], [7.035, 8.411, 18.128], [9.71, 1.639, 18.157], [3.532, 8.213, 11.888], [5.46, 3.429, 11.257], [0.23, 9.565, 15.854], [4.497, 8.45, 17.119], [7.121, 4.834, 18.11], [5.767, 10.226, 18.038], [8.694, 7.375, 12.95], [2.849, 9.994, 11.211], [5.647, 6.681, 17.945], [2.961, 0.242, 15.841], [1.059, 2.057, 14.826], [3.483, 3.853, 12.891], [6.584, 10.209, 13.934]]}, "structure_after_r2SCAN": {"cell_angstrom": [10.5, 10.5, 29.0], "elements": "O O O O O Si Si Si Si O Si Si O O O O O O O O Si Si O O Si Si O O O O Si O O Si Si O O Si O O Si Si Si Si O Si O O O O O O Si Si O O O Si O O O O O Si O O O O O Si O O Hf O Hf Hf Hf Hf O O O O O O O O O O O Hf O O O O O O O O O O O O O O Hf Hf Hf O O O O O Hf Hf Hf O O O O O Hf Hf Hf Hf Hf Hf O Hf O Hf Hf O O O O O Hf Hf O O Hf O O O Dy Dy O Po O O O O O O O O O O Dy Po Po Dy O O O Po", "tags": "0110100111100100111001010110001111000011111110111000011100000000001110012211112111212112212221211212122112122121212112121221222211221111212221121111111111111111111111", "positions_angstrom": [[1.5, 6.109, 8.424], [10.134, 1.926, 11.234], [1.318, 4.454, 13.834], [9.453, 1.032, 5.097], [10.496, 3.869, 16.016], [4.208, 8.184, 6.102], [9.647, 2.476, 5.892], [0.397, 3.302, 14.569], [6.415, 4.178, 15.27], [8.703, 8.814, 11.372], [8.794, 4.336, 9.015], [3.072, 6.487, 8.29], [7.533, 4.379, 7.793], [1.541, 3.599, 11.201], [8.498, 3.562, 5.478], [2.8, 2.696, 7.416], [1.86, 1.645, 9.537], [10.259, 3.52, 9.182], [2.505, 7.499, 15.113], [9.347, 2.106, 7.455], [7.524, 4.675, 6.206], [9.18, 1.934, 12.572], [7.769, 8.031, 7.535], [9.428, 6.161, 14.619], [6.704, 9.218, 7.565], [0.066, 6.83, 8.758], [2.78, 0.123, 12.989], [3.265, 4.152, 5.331], [8.193, 6.123, 5.822], [9.105, 8.671, 5.295], [2.13, 4.413, 12.456], [6.67, 1.511, 9.754], [9.336, 0.119, 9.527], [6.914, 2.705, 10.827], [9.963, 10.041, 5.608], [0.976, 9.902, 5.089], [5.645, 8.907, 6.38], [2.952, 1.328, 8.28], [4.942, 0.107, 11.121], [2.266, 5.912, 11.882], [3.587, 6.682, 11.363], [9.933, 9.406, 10.511], [0.675, 2.656, 10.236], [5.037, 4.36, 12.444], [9.374, 5.837, 9.273], [2.338, 2.895, 5.859], [7.62, 2.113, 12.144], [3.68, 6.696, 9.755], [7.927, 8.511, 14.269], [3.351, 7.867, 7.455], [0.69, 3.065, 5.727], [9.98, 10.101, 7.23], [4.397, 5.188, 5.97], [5.578, 0.299, 9.664], [6.016, 9.35, 9.044], [4.893, 5.9, 11.93], [5.934, 4.643, 5.766], [2.359, 10.478, 5.704], [3.961, 5.355, 7.538], [3.424, 9.337, 5.282], [2.252, 0.192, 7.336], [2.692, 1.472, 5.109], [4.458, 0.77, 8.544], [8.807, 7.499, 6.428], [10.143, 7.243, 7.292], [4.354, 6.725, 5.355], [0.15, 8.142, 9.686], [9.705, 3.163, 13.466], [7.906, 3.835, 10.244], [9.003, 0.622, 8.012], [7.481, 0.161, 7.582], [0.654, 9.946, 11.438], [4.242, 4.766, 23.372], [5.392, 3.015, 23.797], [8.289, 8.264, 19.712], [5.892, 3.047, 18.381], [0.67, 6.381, 18.583], [3.991, 8.735, 15.406], [10.642, 3.024, 23.801], [9.62, 6.671, 19.796], [1.887, 6.493, 20.218], [1.826, 2.906, 20.108], [2.95, 3.022, 23.748], [9.6, 3.0, 20.004], [5.713, 4.766, 21.983], [7.133, 10.02, 20.122], [7.075, 6.438, 20.095], [5.712, 8.268, 21.981], [10.639, 10.024, 23.796], [0.543, 7.491, 15.294], [8.197, 10.022, 23.747], [8.239, 8.272, 21.789], [5.714, 1.269, 21.978], [9.557, 9.776, 19.308], [2.948, 10.019, 23.744], [2.041, 1.62, 17.824], [1.887, 4.754, 18.247], [2.992, 1.274, 21.789], [1.833, 10.165, 20.025], [2.99, 8.273, 21.784], [1.738, 8.113, 18.175], [5.39, 10.018, 23.794], [5.387, 6.516, 23.796], [4.538, 1.427, 17.796], [8.82, 5.074, 16.348], [1.578, 10.024, 22.271], [3.248, 1.244, 19.674], [8.241, 4.77, 21.792], [10.638, 6.521, 23.797], [4.292, 6.709, 19.559], [8.196, 6.525, 23.747], [7.176, 1.399, 18.175], [6.831, 3.018, 22.271], [8.547, 1.182, 19.59], [1.581, 3.025, 22.273], [4.405, 2.915, 19.881], [5.938, -0.154, 15.672], [8.242, 1.274, 21.79], [4.314, 9.948, 19.479], [8.2, 3.022, 23.748], [3.363, 4.807, 19.648], [4.24, 8.267, 23.37], [9.491, 8.271, 23.375], [8.414, 4.772, 19.751], [6.827, 6.518, 22.272], [9.494, 4.771, 23.376], [2.946, 6.523, 23.74], [4.246, 1.268, 23.372], [9.83, 4.727, 18.223], [0.5, 3.069, 18.537], [6.829, 10.02, 22.271], [0.462, 8.273, 21.985], [4.657, 4.649, 18.128], [7.053, 3.139, 20.122], [5.416, 3.188, 16.087], [6.642, 5.703, 15.844], [9.494, 1.273, 23.376], [3.118, 8.314, 19.672], [0.464, 1.277, 21.985], [2.991, 4.768, 21.787], [1.576, 6.522, 22.268], [10.108, 6.837, 16.914], [10.595, 8.093, 13.368], [0.462, 4.772, 21.983], [0.727, -0.102, 13.866], [0.668, 10.12, 17.904], [5.204, 8.627, 13.794], [3.352, 1.899, 16.189], [6.022, 4.269, 13.682], [7.91, 3.581, 15.402], [9.24, 0.57, 13.391], [7.303, 8.226, 18.013], [9.947, 1.445, 18.057], [3.426, 8.174, 11.9], [5.536, 3.426, 11.216], [0.358, 9.377, 15.785], [4.679, 8.239, 17.134], [7.362, 4.625, 18.007], [6.002, 10.013, 17.994], [8.808, 7.291, 12.935], [2.869, 9.96, 11.186], [5.887, 6.488, 17.96], [3.025, -0.047, 15.803], [1.224, 1.919, 14.746], [3.577, 3.798, 12.841], [6.619, 10.017, 13.85]]}, "notes_on_the_results": {"known_limit": "Where our DFT code holds a lanthanide's 4f shell in the core, it uses pslibrary's PAW files with an added f projector. That projector was set by agreement with VASP, so a repeat in VASP isn't wholly independent. "}, "run_times": ["melt and quench of 2 cells with the learned potential PET-MAD, 64 runs (166 atoms): 2,064 to 7,037 s each on 4 vCPUs (AMD EPYC, Intel Xeon).", "r²SCAN relaxation in our DFT code, 128 runs (166 atoms): 518 to 2,985 s each on 16 vCPUs (AMD EPYC, Intel Xeon).", "HSE06 single point in our DFT code, 4 runs (166 atoms): 875 to 1,582 s each on 16 vCPUs (AMD EPYC, Intel Xeon)."]}